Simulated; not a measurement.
{"formula": "CaLa", "space_group": "P4/nmm", "property": "magnetic ground state among collinear orders", "method": {"name": "r²SCAN", "program": "dft", "known_error": "On metals with no moment on V to Ni or in an f shell in our tests, it told rightly whether a magnet has a net moment or is an antiferromagnet in 4 of 7, gave moments to 7 of 18 that have no magnetic order, and made weak magnets' moments several times too large. Its competing phases and elements may have used any of our builds. Put on one zero, their energies agreed within 0.13 meV per atom in nine of ten, but about one magnetic run in fifty ended in another state."}, "notes": ["The moments are spins alone, and a site's is that within a sphere whose radius is about 0.4 of its atom's shortest bond."], "caution": "Some of these results are doubtful; see the notes after them.", "values": {"magnetic_order": "antiferromagnetic", "kind_of_order_is_decided_in_this_method": true, "net_moment_μB_per_formula_unit": 0.0, "site_moments_μB": {"Ca": [0.05, -0.05], "La": [0.06, -0.06]}}, "structure": {"origin_choice": 2, "cell": {"a": 3.839, "c": 11.152}, "sites": [["Ca", "2c", 0.25, 0.25, 0.1319], ["La", "2c", 0.25, 0.25, 0.6132]], "relaxed_in": "r²SCAN", "starting_structure": "a calculated one from the Alexandria database"}, "ground_state": {"method": "r²SCAN", "program": "dft", "energy_above_hull_meV_per_atom": 14}, "notes_on_the_results": {"notes": ["By their coarse meshes of k-points, the list's energies can be several meV off.", "Learned potentials relaxed some other structures of this formula and put them higher, and DFT didn't calculate them, so one may still be lower.", "Spins are opposed in half of the La–La pairs at 3.71 Å and in half at 3.84 Å. The spins form alternating (102) layers, 3.2 Å apart. DFT often gives a metal weak moments that the real one lacks, so this one's may not be real.", "This is the lowest state found from seven collinear starts. The list's distances and energies, per La, are from rougher runs with fewer k-points, on the structure relaxed from parallel spins. With the two compared states relaxed and with the full k-points, this state lies 22 meV per La below parallel spins. The list leaves out further states, from −5.3 up."]}}